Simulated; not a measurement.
{"formula": "BiScO3", "space_group": "Pnma", "property": "phonon spectrum", "method": {"name": "harmonic phonons by finite displacements in r²SCAN", "program": "The DFT code for the forces and phonopy 4.13 for the interpolation, with our own scripts for the force constants and sums", "known_error": "In our tests of r²SCAN on insulators without moments, the highest optical frequency at Γ, without any longitudinal shift, was typically 1.3% from the measured one (91 crystals) and the entropy at 298 K 1.2% (62), with nine in ten within about 6 and 4%, but one soft polar mode was 30% too low."}, "notes": ["The force constants are from frozen waves at 8 distinct wavevectors, on a superlattice that is at least 11 Å across.", "The LO–TO splitting is from Born charges and ε∞ found by perturbation theory with r²SCAN.", "The optical frequencies at Γ are without the shift of the longitudinal modes.", "The sums over the modes are given whether or not the crystal survives to each temperature, and leave out anharmonicity and thermal expansion.", "An instability between the calculated wavevectors could be missed, as could a weak one to a uniform strain.", "The Debye temperature is that of a Debye spectrum with the same mean frequency, and can lie far from the usual one, which rests on the sound waves.", "The dispersion's lines are in the reciprocal axes of the conventional cell, and run from Γ up to the wave that doubles the primitive cell. A point with * is interpolated, which is least sure for the lowest branches, and can make a real mode imaginary. At ζ = 0 the longitudinal modes have their shift for that direction.", "Wavevectors q are in the reciprocal axes of the conventional cell.", "The vibrations are calculated without spin–orbit coupling, which can shift them with such heavy atoms.", "The remaining notes are on the crystal's structure and ground state.", "A crystal with this formula and space group has been made, but this one began from another, predicted structure, and needn't have the same arrangement of atoms.", "A real form can lie above another if it is made at high pressure or temperature. DFT can also misrank two forms, as r²SCAN puts rutile above anatase, and hcp Co above bcc.", "With spin–orbit coupling a gap in r²SCAN is usually too narrow, so it needn't be nearer the real one than the gap without."], "values": {"has_imaginary_modes": false, "highest_frequency_cm-1": 622, "optical_frequencies_at_gamma_cm-1": [68, 69, 71, 78, 79, 79, 83, 108, 110, 118, 130, 139, 140, 180, 209, 211, 214, 219, 233, 237, 246, 249, 256, 258, 262, 276, 294, 302, 302, 312, 315, 319, 330, 334, 341, 344, 353, 361, 363, 367, 395, 396, 407, 410, 417, 419, 436, 444, 446, 446, 450, 490, 497, 514, 580, 594, 619], "highest_longitudinal_frequency_at_gamma_cm-1": 622, "frequencies_at_zone_boundary_cm-1": {"q = (1/2, 0, 1/2)": [36, 36, 60, 60, 70, 70, 75, 75, 75, 75, 125, 125, 164, 164, 165, 165, 183, 183, 202, 202, 208, 208, 214, 214, 226, 226, 240, 240, 267, 267, 302, 302, 322, 322, 338, 338, 347, 347, 356, 356, 363, 363, 369, 369, 405, 405, 424, 424, 438, 438, 459, 459, 470, 470, 523, 523, 583, 583, 605, 605], "q = (0, 1/2, 1/2)": [47, 47, 62, 62, 69, 69, 79, 79, 81, 81, 86, 86, 147, 147, 179, 179, 205, 205, 214, 214, 222, 222, 240, 240, 261, 261, 265, 265, 280, 280, 285, 285, 290, 290, 310, 310, 325, 325, 335, 335, 374, 374, 388, 388, 419, 419, 421, 421, 436, 436, 441, 441, 493, 493, 516, 516, 595, 595, 610, 610], "q = (1/2, 1/2, 0)": [52, 52, 52, 52, 77, 77, 77, 77, 90, 90, 90, 90, 165, 165, 165, 165, 201, 201, 201, 201, 238, 238, 238, 238, 264, 264, 264, 264, 284, 284, 284, 284, 310, 310, 310, 310, 351, 351, 351, 351, 366, 366, 366, 366, 427, 427, 427, 427, 443, 443, 443, 443, 479, 479, 479, 479, 608, 608, 608, 608], "q = (1/2, 0, 0)": [54, 54, 63, 63, 65, 65, 75, 75, 87, 87, 97, 97, 154, 154, 173, 173, 190, 190, 209, 209, 226, 226, 235, 235, 253, 253, 265, 265, 279, 279, 280, 280, 314, 314, 340, 340, 345, 345, 358, 358, 361, 361, 365, 365, 423, 423, 426, 426, 437, 437, 454, 454, 478, 478, 484, 484, 603, 603, 607, 607], "q = (0, 1/2, 0)": [56, 56, 56, 56, 69, 69, 78, 78, 94, 94, 105, 105, 135, 135, 150, 150, 208, 208, 228, 228, 232, 232, 238, 238, 255, 255, 266, 266, 276, 276, 279, 279, 320, 320, 328, 328, 330, 330, 352, 352, 374, 374, 384, 384, 416, 416, 423, 423, 437, 437, 447, 447, 477, 477, 490, 490, 596, 596, 610, 610], "q = (1/2, 1/2, 1/2)": [58, 58, 58, 58, 75, 75, 75, 75, 94, 94, 94, 94, 165, 165, 165, 165, 184, 184, 184, 184, 206, 206, 206, 206, 256, 256, 256, 256, 280, 280, 280, 280, 322, 322, 322, 322, 355, 355, 355, 355, 365, 365, 365, 365, 417, 417, 417, 417, 447, 447, 447, 447, 494, 494, 494, 494, 599, 599, 599, 599], "q = (0, 0, 1/2)": [58, 58, 62, 62, 67, 67, 68, 68, 81, 81, 104, 104, 138, 138, 148, 148, 202, 202, 207, 207, 226, 226, 234, 234, 244, 244, 271, 271, 281, 281, 283, 283, 299, 299, 335, 335, 339, 339, 344, 344, 360, 360, 376, 376, 418, 418, 423, 423, 432, 432, 444, 444, 497, 497, 513, 513, 589, 589, 610, 610]}, "dispersion_cm-1": {"(ζ, 0, 0)": {"ζ = 0": [0, 0, 0, 68, 69, 71, 78, 79, 79, 83, 108, 110, 118, 139, 140, 174, 180, 209, 211, 214, 223, 233, 237, 249, 256, 258, 262, 276, 286, 294, 302, 312, 315, 319, 330, 334, 341, 344, 353, 354, 361, 363, 388, 395, 396, 407, 410, 417, 436, 444, 446, 446, 450, 490, 497, 498, 580, 594, 619, 622], "ζ = 1/4*": [38, 41, 58, 69, 70, 76, 76, 78, 80, 84, 100, 103, 110, 155, 159, 179, 189, 194, 205, 214, 223, 234, 240, 247, 248, 251, 254, 272, 278, 289, 303, 304, 310, 317, 333, 339, 340, 342, 345, 354, 358, 364, 381, 385, 413, 415, 416, 420, 436, 445, 451, 451, 455, 485, 493, 493, 587, 599, 616, 617], "ζ = 1/2": [54, 54, 63, 63, 65, 65, 75, 75, 87, 87, 97, 97, 154, 154, 173, 173, 190, 190, 209, 209, 226, 226, 235, 235, 253, 253, 265, 265, 279, 279, 280, 280, 314, 314, 340, 340, 345, 345, 358, 358, 361, 361, 365, 365, 423, 423, 426, 426, 437, 437, 454, 454, 478, 478, 484, 484, 603, 603, 607, 607]}, "(0, ζ, 0)": {"ζ = 0": [0, 0, 0, 68, 69, 71, 79, 79, 83, 108, 110, 118, 130, 139, 140, 158, 182, 209, 211, 214, 219, 233, 237, 246, 249, 256, 262, 276, 290, 294, 302, 302, 312, 316, 319, 330, 341, 344, 353, 361, 363, 367, 395, 396, 398, 410, 417, 419, 433, 436, 444, 446, 446, 490, 497, 514, 580, 594, 601, 619], "ζ = 1/4*": [33, 33, 53, 61, 65, 77, 77, 83, 83, 100, 101, 115, 136, 137, 138, 160, 189, 216, 216, 221, 224, 235, 236, 245, 248, 256, 264, 267, 277, 284, 290, 306, 314, 320, 322, 327, 334, 340, 352, 355, 365, 374, 388, 391, 409, 416, 419, 421, 436, 436, 445, 447, 454, 489, 494, 502, 587, 599, 600, 617], "ζ = 1/2": [56, 56, 56, 56, 69, 69, 78, 78, 94, 94, 105, 105, 135, 135, 150, 150, 208, 208, 228, 228, 232, 232, 238, 238, 255, 255, 266, 266, 276, 276, 279, 279, 320, 320, 328, 328, 330, 330, 352, 352, 374, 374, 384, 384, 416, 416, 423, 423, 437, 437, 447, 447, 477, 477, 490, 490, 596, 596, 610, 610]}, "(0, 0, ζ)": {"ζ = 0": [0, 0, 0, 69, 69, 71, 78, 79, 79, 83, 108, 110, 118, 130, 140, 180, 183, 209, 214, 216, 219, 233, 237, 246, 256, 258, 262, 273, 276, 294, 302, 302, 315, 319, 320, 334, 336, 344, 353, 361, 363, 367, 395, 396, 407, 410, 417, 419, 436, 444, 446, 446, 450, 483, 490, 514, 580, 594, 605, 619], "ζ = 1/4*": [39, 43, 62, 66, 68, 73, 76, 82, 82, 92, 94, 99, 101, 138, 161, 184, 192, 195, 198, 211, 223, 223, 240, 244, 245, 250, 261, 263, 288, 299, 303, 305, 309, 319, 320, 324, 331, 337, 344, 348, 350, 364, 387, 392, 409, 416, 422, 424, 431, 441, 445, 448, 474, 488, 498, 517, 590, 592, 599, 619], "ζ = 1/2": [58, 58, 62, 62, 67, 67, 68, 68, 81, 81, 104, 104, 138, 138, 148, 148, 202, 202, 207, 207, 226, 226, 234, 234, 244, 244, 271, 271, 281, 281, 283, 283, 299, 299, 335, 335, 339, 339, 344, 344, 360, 360, 376, 376, 418, 418, 423, 423, 432, 432, 444, 444, 497, 497, 513, 513, 589, 589, 610, 610]}}, "density_of_states": {"bin_width_cm-1": 40, "percent_of_modes": [0, 13, 7, 3, 7, 9, 10, 8, 10, 6, 9, 5, 6, 0, 3, 4]}, "mean_frequency_cm-1": 289, "mean_frequency_by_element_cm-1": {"Bi": 95, "Sc": 274, "O": 359}, "debye_temperature_of_the_mean_frequency_K": 555, "widest_gap_cm-1": 57, "branch_groups": [{"branches": 56, "range_cm-1": [0, 523], "kinetic_energy_percent": {"O": 58, "Bi": 21, "Sc": 21}}, {"branches": 4, "range_cm-1": [580, 622], "kinetic_energy_percent": {"O": 93}}], "zero_point_energy_meV_per_atom": 53.8, "vibrational_free_energy_meV_per_atom": {"50 K": 53, "100 K": 51, "200 K": 39, "298 K": 18, "600 K": -84, "1000 K": -276}, "vibrational_entropy_J_per_K_mol_atoms": {"50 K": 2.5, "100 K": 7.0, "200 K": 16.3, "298 K": 24.0, "600 K": 39.7, "1000 K": 52.0}, "isochoric_heat_capacity_J_per_K_mol_atoms": {"50 K": 4.3, "100 K": 9.6, "200 K": 17.3, "298 K": 20.7, "600 K": 23.7, "1000 K": 24.5}, "isochoric_specific_heat_at_298_K_J_per_g_K": 0.343, "mean_on_site_force_constant_N_per_m": {"Bi": 178, "Sc": 222, "O": 138}, "rms_displacement_along_one_axis_at_298_K_Å": {"Bi": 0.084, "Sc": 0.069, "O": 0.091}, "rms_displacement_along_one_axis_at_0_K_Å": {"Bi": 0.033, "Sc": 0.041, "O": 0.06}, "rms_displacement_by_axis_at_298_K_Å": {"Bi": {"a": 0.079, "b": 0.095, "c": 0.077}, "Sc": {"a": 0.07, "b": 0.066, "c": 0.07}, "O": {"a": 0.091, "b": 0.095, "c": 0.087}}}, "structure": {"cell": {"a": 5.866, "b": 8.035, "c": 5.549}, "sites": [["Bi", "4c", 0.0402, 0.25, 0.4898], ["Sc", "4a", 0, 0, 0], ["O", "4c", 0.4644, 0.25, 0.6166], ["O", "8d", 0.1907, 0.555, 0.6822]], "relaxed_in": "r²SCAN", "starting_structure": "a calculated one from the Alexandria database"}, "ground_state": {"method": "r²SCAN", "program": "dft", "energy_above_hull_meV_per_atom": 36, "magnetic_order": "none"}, "notes_on_the_results": {"notes": ["The zone's boundary is listed only where a wave doubles the cell. The softest mode there has 83% of its kinetic energy on Bi, and moves the atoms mostly along b. Bi moves furthest.", "The remaining notes are on the crystal's structure and ground state.", "Another structure of this formula, one from the Materials Project in space group C2/c, lies 11 meV per atom below the crystal.", "Without spin–orbit coupling, a wide gap in r²SCAN of an oxide of Bi is typically within about 10% of the measured edge of absorption."]}, "run_times": {"this_property": ["r²SCAN single point (20 atoms, 64 k-points): 19 s on 4 vCPUs (AMD EPYC).", "r²SCAN single point, 80 runs: from 6 s (20 atoms, 64 k-points) to 52 s (40 atoms, 32 k-points) on 16 vCPUs (AMD EPYC), summing to 33 min.", "r²SCAN DFPT permittivity and Born charges with their ground state (20 atoms, 36 k-points, further k-points of its own for the field's response): 18 s on 16 vCPUs (AMD EPYC).", "phonopy, phonon spectrum and thermal properties from given force constants (20 atoms): 4 s on 4 vCPUs (AMD EPYC).", "phonopy, phonon density of states from given force constants (20 atoms): 3 s on 4 vCPUs (AMD EPYC).", "phonopy, phonon dispersion from given force constants (20 atoms): 2 s on 4 vCPUs (AMD EPYC).", "Together these used 9.0 vCPU-hours."]}}